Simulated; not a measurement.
{"formula": "LaP5O14", "space_group": "P2_1/c", "property": "effective masses", "method": {"name": "r²SCAN without spin–orbit coupling or phonons, as the bare bands' conductivity masses, averaged over each edge's carriers at 300 K", "program": "The DFT code and BoltzTraP2 26.3.1"}, "notes": ["A carrier's mass is the harmonic mean over directions.", "The distance to the next band is the least at one k-point, among the states within 0.1 eV of the edge.", "A density-of-states mass gives the effective density of states at 300 K, and can lie under the conductivity mass where a band isn't parabolic.", "Values are capped at 50 mₑ. A heavier mass is only rough, and the interpolation's noise can make it far too light.", "Coordinates of k are in the reciprocal axes of the conventional cell.", "The remaining notes are on the crystal's structure and ground state.", "The gap in r²SCAN is typically 20 to 30% too narrow, by our tests."], "caution": "Some of these results are doubtful; see the notes after them.", "values": {"electron_mass_mₑ": "over 50", "electron_masses_by_direction_mₑ": {"at 5° from a": "over 50", "along b": "over 50", "at 5° from the normal to the ab plane": "over 50"}, "electron_density_of_states_mass_mₑ": "over 50", "conduction_bottom_at": "zone-boundary point k = (0.5, 0.5, 0)", "distance_to_the_next_conduction_band_eV": 0.0, "hole_mass_mₑ": 25, "hole_masses_by_direction_mₑ": {"at 10° from c": 19, "along b": 25, "at 10° from the normal to the bc plane": 37}, "hole_density_of_states_mass_mₑ": 11, "effective_density_of_valence_states_at_300_K_per_cm3": 8.9e+20, "valence_top_at": "Γ", "distance_to_the_next_valence_band_eV": 0.0}, "structure": {"cell": {"a": 8.828, "b": 9.157, "c": 13.162, "beta": 90.67}, "sites": [["La", "4e", 0.2233, 0.1896, 0.0016], ["P", "4e", 0.0102, 0.5081, 0.7071], ["P", "4e", 0.1874, 0.7485, 0.4996], ["P", "4e", 0.2528, 0.5481, 0.1639], ["P", "4e", 0.2767, 0.5521, 0.8376], ["P", "4e", 0.4919, 0.0025, 0.8226], ["O", "4e", 0.0351, 0.6844, 0.992], ["O", "4e", 0.0824, 0.1187, 0.8466], ["O", "4e", 0.0866, 0.1125, 0.1539], ["O", "4e", 0.0882, 0.5665, 0.2043], ["O", "4e", 0.1328, 0.5989, 0.7741], ["O", "4e", 0.211, 0.589, 0.498], ["O", "4e", 0.27, 0.0935, 0.3831], ["O", "4e", 0.2747, 0.6915, 0.1007], ["O", "4e", 0.2824, 0.0877, 0.6087], ["O", "4e", 0.2971, 0.682, 0.9139], ["O", "4e", 0.3605, 0.5793, 0.2563], ["O", "4e", 0.4144, 0.582, 0.767], ["O", "4e", 0.4171, 0.1143, 0.1295], ["O", "4e", 0.4236, 0.1207, 0.883]], "relaxed_in": "r²SCAN", "starting_structure": "a calculated one from the Materials Project"}, "ground_state": {"method": "r²SCAN", "program": "dft", "energy_above_hull_meV_per_atom": 0, "magnetic_order": "none"}, "notes_on_the_results": {"notes": ["The conduction band comes within 0.02 eV of its bottom at Γ too.", "Electrons, whose edge lies at the zone-boundary point k = (0.5, 0.5, 0): 1500 mₑ at 5° from a, 1800 along b and 2600 at 5° from the normal to the ab plane, with a harmonic mean of 1900. Their band comes within 0.02 eV of that edge at Γ, where the gap counts as direct. Their density-of-states mass, with all bands and valleys, is 58 mₑ. Two bands meet at the edge.", "A check of the slopes at some points suggests that the interpolation makes the electrons about 11% too heavy.", "A check of the slopes at some points suggests that the interpolation makes the holes about 8% too heavy."], "on_the_method": {"known_error": "We have no test on bands as narrow as its electrons' and holes', whose masses depend strongly on the functional, and whose real carriers often hop as small polarons."}}, "run_times": {"this_property": ["r²SCAN single point with band energies, 7 runs (80 atoms, 12 k-points): from 22 s (bands at 1 k-point) to 3.8 min (bands at 160 k-points) on 16 vCPUs (AMD EPYC), summing to 15 min.", "BoltzTraP2, band interpolation and Boltzmann transport (80 atoms, 45 bands, 68 irreducible k-points): 6 s on 4 vCPUs (Intel Xeon).", "Together these used 4.0 vCPU-hours."]}}